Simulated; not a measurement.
{"formula": "AgZn3InS5", "space_group": "P1", "property": "self-trapping of a carrier as a small polaron", "of": {"carrier": "hole"}, "method": {"name": "r²SCAN supercell at one k-point, searched from several distortions in PBEsol, with the carrier's self-interaction avoided by taking its energy from an orbital of the distorted, neutral cell and its forces from a run with a twentieth of it, and corrected for the cell's size", "program": "VASP 6.6.1, with our DFT code for the permittivities, and pydefect 0.10.1 for the correction", "known_error": "In 34 cases in oxides and halides, of which only three were free holes, it agreed with measurement on whether a carrier traps itself."}, "notes": ["Only a few of the crystal's bonds and sites were distorted, so a trap elsewhere isn't ruled out.", "The remaining notes are on the crystal's structure and ground state.", "r²SCAN puts Cu's and Ag's filled d levels too high, so such a compound's gap is typically 0.6 to 1.1 eV too narrow, and can close."], "values": {"trapping_energy_eV": 0.0}, "structure": {"cell": {"a": 6.433, "b": 6.788, "c": 10.397, "alpha": 70.84, "beta": 89.95, "gamma": 89.91}, "sites": [["Ag", "1a", 0, 0, 0], ["Ag", "1a", 0.498, 0.5224, 0.6046], ["Zn", "1a", 0.0013, 0.1942, 0.5921], ["Zn", "1a", 0.4951, 0.9396, 0.7926], ["Zn", "1a", 0.4966, 0.3366, 0.0077], ["Zn", "1a", 0.496, 0.1272, 0.4069], ["Zn", "1a", 0.9893, 0.3921, 0.2111], ["Zn", "1a", 0.9945, 0.8012, 0.4052], ["In", "1a", 0.4966, 0.7371, 0.1987], ["In", "1a", 0.9962, 0.603, 0.803], ["S", "1a", 0.3585, 0.8151, 0.3969], ["S", "1a", 0.3602, 0.1768, 0.5982], ["S", "1a", 0.3605, 0.3867, 0.2072], ["S", "1a", 0.3802, 0.6019, 0.8181], ["S", "1a", 0.3932, 0.0177, 0.9891], ["S", "1a", 0.8579, 0.9498, 0.785], ["S", "1a", 0.8591, 0.3456, 0.0143], ["S", "1a", 0.8622, 0.1266, 0.4004], ["S", "1a", 0.8807, 0.7168, 0.2165], ["S", "1a", 0.8926, 0.5239, 0.596]], "relaxed_in": "r²SCAN", "starting_structure": "a calculated one from the Materials Project"}, "ground_state": {"method": "r²SCAN", "program": "our DFT code", "energy_above_hull_meV_per_atom": 15, "magnetic_order": "none"}, "notes_on_the_results": {"notes": ["The supercell has 80 atoms, and its images lie 12.2 Å apart. In that cell, at one mean-value k-point, away from Γ, VASP relaxed six starting distortions with PBEsol, in which none bound the hole, and then the likeliest of them with r²SCAN. In r²SCAN, at that k-point, the undistorted cell's highest filled orbital is 58% on S, 28% on Ag and 12% on Zn, counting only what lies within spheres about the atoms.", "No self-trapped hole was found. Held on and around one Ag (one with 4 S neighbours), it costs 0.11 eV more than a free hole at the valence-band top, and is on the verge of spreading out. So the trapping energy is given as 0. A large polaron, wider than the cell, isn't ruled out.", "A starting distortion around a single atom was calculated for S and Ag, and for no other element. A lower state may have been missed, since the starting structures covered two of the ten sites of S."]}, "run_times": {"this_property": ["Our DFT code, r²SCAN single point (20 atoms, 24 k-points): 15 s on 4 vCPUs (AMD EPYC).", "Our DFT code, r²SCAN DFPT Γ-point phonons, permittivity and Born charges with their ground state (20 atoms, 36 k-points, further k-points of its own for the field's response): 11 s on one H100 GPU.", "pydefect, finite-size charge corrections, 2 runs: 4 to 6 s each on 4 vCPUs (AMD EPYC)."]}}